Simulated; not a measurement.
{"formula": "Sn3SbTe4", "space_group": "I4/mmm", "property": "Mössbauer parameters", "of": {"nucleus": "121Sb"}, "method": {"name": "r²SCAN+rVV10", "program": "dft", "known_error": "In our tests its isomer shifts missed 16 measured ones by 0.5 mm/s on average, and its quadrupole couplings missed 83 measured ones of various elements, three of them Sb's, by 10% in the median."}, "notes": ["The parameters are for atoms at rest. Velocities are for the γ ray of 37.13 keV.", "The isomer shift is against InSb, from the density at the nucleus by a straight line that is fitted to the measured shifts of 16 sites. In our tests that line put InSb itself at +0.47 mm/s, and not at zero. How well it ranks similar crystals hasn't been tested.", "Spin–orbit coupling is left out, which can move the gradients at and beside Sn, Sb and Te. In our tests it moved some heavy elements' by next to nothing, and Bi's in Bi₂Se₃ by over half."], "caution": "Some of these results are doubtful; see the notes after them.", "values": {"sites": {"Sb": {"isomer_shift_mm_per_s": -4.87, "quadrupole_coupling_mm_per_s": null}}}, "structure": {"cell": {"a": 6.331, "c": 12.552}, "sites": [["Sn", "2a", 0, 0, 0], ["Sn", "4d", 0, 0.5, 0.25], ["Sb", "2b", 0, 0, 0.5], ["Te", "4c", 0, 0.5, 0], ["Te", "4e", 0, 0, 0.2517]], "relaxed_in": "r²SCAN+rVV10", "starting_structure": "a calculated one from the Alexandria database"}, "ground_state": {"method": "r²SCAN+rVV10", "program": "dft", "energy_above_hull_meV_per_atom": 56, "magnetic_order": "none"}, "notes_on_the_results": {"notes": ["At Sb the quadrupole coupling comes out as 5.95 mm/s in size. That isn't given as a value, since a coarser mesh of k-points changes it by 2.18 mm/s."]}, "run_times": {"this_property": ["r²SCAN+rVV10 single point with electric field gradients, 2 runs (8 atoms): 10 s (800 k-points) and 16 s (1,600 k-points) on 16 vCPUs (AMD EPYC)."]}}